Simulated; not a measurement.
{"formula": "GaAs", "space_group": "F-43m", "property": "a dopant's or impurity's charge states, levels and formation energy", "of": {"defect": "H on As's site"}, "series": ["Guests on As's site in GaAs (F-43m)", "H on As's site in different crystals"], "results": {"r²SCAN": {"method": {"name": "r²SCAN supercell at one k-point, searched from several starting structures in PBEsol, corrected for its size, and set against HSE06's band edges, with the energies of the states that are stable or nearly so from a larger supercell of 128 atoms at four k-points", "program": "VASP 6.6.1 for the supercells and the alignment of the band edges, and our DFT code for the host's permittivities, gap in HSE06 and competing phases, with our own scripts for the search, the relaxations and the size correction", "known_error": "As it's run here, against 16 measured levels of s and p elements on a site (12 in Si or Ge), this method was 0.09 eV off on average, or 7% of the gap (34% at worst), where guessing mid-gap is 31% off. That passed our mark. It gave no value for 2 more. The tests of the method as it's run here weren't blind: the calculation, and our rules for which values count, were refined after results on those cases had been seen, though nothing was fitted to them. Formation energies were checked only for 8 interstitial 3d metals in Si, and were 0.43 eV (16%) from measured ones on average, and mostly too low.", "formation_energies": "They are VASP's, all raised by 0.01 eV, which is our DFT code's difference from it on single points at a charge of 0, each with its own elements. That is because VASP's PAW files here are lighter."}, "values": {"host_band_gap_in_HSE06_eV": 1.36, "stable_charges": [2, 0, -2], "further_charges_may_be_stable": true, "transition_levels": [{"charges": "+2/0", "above_valence_band_eV": 0.49, "below_conduction_band_eV": 0.87}, {"charges": "0/-2", "above_valence_band_eV": 1.02, "below_conduction_band_eV": 0.33}], "formation_energy_with_fermi_level_at_valence_band_top_eV": {"+2": 2.18, "+1": 2.84, "0": 3.16, "-1": 4.28, "-2": 5.21, "-3": 6.98, "-4": 8.74}, "formation_energy_with_fermi_level_in_mid_gap_eV": 3.16, "growth_for_these_energies": {"favours_the_defect": "most", "chemical_potentials_from_elements_at_0_K_eV": {"H": -0.71, "As": -0.9}, "in_equilibrium_with": ["elemental Ga", "H₂ gas at 1000 K and 1 bar"]}}, "bader_charges": {"method": "Bader's partition of r²SCAN's density in our DFT code, on VASP's structures and spins, in units of e. They are usually much smaller than formal charges.", "by_the_cell's_charge": {"+2": {"guest": -0.41, "atom_that_it_replaces": -0.77, "nearest_neighbours": [{"element": "Ga", "count": 1, "mean_charge": 0.87, "in_the_perfect_crystal": 0.77}]}, "0": {"guest": -0.4, "atom_that_it_replaces": -0.77, "nearest_neighbours": [{"element": "Ga", "count": 1, "mean_charge": 0.82, "in_the_perfect_crystal": 0.77}]}, "−2": {"guest": -0.39, "atom_that_it_replaces": -0.77, "nearest_neighbours": [{"element": "Ga", "count": 1, "mean_charge": 0.77, "in_the_perfect_crystal": 0.77}]}}}, "second_code": {"method": "Our DFT code repeated the stable states in r²SCAN as single points on VASP's structures and spins, with its own PAW files and its own energies of the elements. It then searched each for a lower electronic state, with the spin free and the atoms held. The structures, the band edges, any change in a larger supercell and any hydrogen-like estimate are taken from the first calculation, so those aren't checked.", "levels_above_valence_band": {"(+2/0)": {"VASP_eV": 0.49, "dft_eV": 0.5, "difference_as_percent_of_the_gap": 1.0}, "(0/−2)": {"VASP_eV": 1.02, "dft_eV": 1.03, "difference_as_percent_of_the_gap": 0.2}}, "formation_energy_from_the_elements_in_mid_gap": {"VASP_eV": 3.35, "dft_eV": 3.35, "difference_as_percent": 0.3}, "search_by_charge": {"+2": "It found no state more than 0.05 eV lower.", "0": "It found no state more than 0.05 eV lower.", "−2": "It found no state more than 0.05 eV lower."}}, "g0w0": {"method": "Our DFT code ran G₀W₀ from r²SCAN, without spin–orbit coupling, on the host's own cell, with a k-mesh of 4×4×4, and on the defect's closed shells, with the supercell's 54 sites and one k-point. A closed shell's quasiparticle gives the level with the atoms held, and our own code corrects that for the cell's size, taking its charge as a point. VASP's energy of the relaxation that follows is added where an electron leaves, and subtracted where one arrives. A level that takes several electrons at once is the mean of its steps. These levels weren't converged in the cell's size or checked against measurements, and a d or f level can depend strongly on the functional from which G₀W₀ starts.", "host's_gap_eV": 1.41, "levels": {"(0/−2)": {"r²SCAN's_level_as_percent_of_HSE06's_gap": 76, "G₀W₀'s_level_above_its_valence_band_eV": 1.17, "as_percent_of_its_gap": 83, "steps": [{"from_charge": 0, "to_charge": -1, "G₀W₀'s_level_with_the_atoms_held_eV": 1.68, "r²SCAN's_relaxation_energy_eV": 0.2, "further_fall_to_the_orientation_as_found_eV": 0.21, "note": "That relaxation is to the final state as relaxed again from its copy nearest the initial structure. The further fall is probably an artefact of this supercell and its k-point. It enters the level as a relaxation does, since the larger supercell's change counts from the orientation as found."}, {"from_charge": -2, "to_charge": -1, "G₀W₀'s_level_with_the_atoms_held_eV": 0.83, "r²SCAN's_relaxation_energy_eV": 0.39}]}}}}, "HSE06": {"method": {"name": "HSE06 supercell at one k-point, with the atoms relaxed from where r²SCAN left them after a search in PBEsol, and corrected for its size, with r²SCAN's changes of energy in a larger supercell of 128 atoms at four k-points", "program": "Our DFT code, after the semilocal runs in VASP 6.6.1, with our own scripts for the search, the relaxations and the size correction", "known_error": "As it's run here, against 18 measured levels of s and p elements on a site (13 in Si or Ge), this method was 0.08 eV off on average, or 9% of the gap (36% at worst), and mostly too high, where guessing mid-gap is 32% off. That passed our mark. The tests of the method as it's run here weren't blind: the calculation, and our rules for which values count, were refined after results on those cases had been seen, though nothing was fitted to them."}, "values": {"host_band_gap_eV": 1.36, "stable_charges": [2, 0, -2], "transition_levels": [{"charges": "+2/0", "above_valence_band_eV": 0.57, "below_conduction_band_eV": 0.78}, {"charges": "0/-2", "above_valence_band_eV": 1.08, "below_conduction_band_eV": 0.27}]}}, "DD-RSH-CAM": {"method": {"name": "DD-RSH-CAM supercell at one k-point, with the atoms relaxed from where r²SCAN left them after a search in PBEsol, and corrected for its size, with r²SCAN's changes of energy in a larger supercell of 128 atoms at four k-points", "program": "Our DFT code, after the semilocal runs in VASP 6.6.1, with our own scripts for the search, the relaxations and the size correction", "known_error": "As it's run here, against 16 measured levels of s and p elements on a site (13 in Si or Ge), this method was 0.10 eV off on average, or 10% of the gap (42% at worst), and mostly too high, where guessing mid-gap is 31% off. That passed our mark. It gave no value for 2 more. The tests of the method as it's run here weren't blind: the calculation, and our rules for which values count, were refined after results on those cases had been seen, though nothing was fitted to them."}, "values": {"host_band_gap_eV": 1.57, "stable_charges": [2, 0, -2], "further_charges_may_be_stable": true, "transition_levels": [{"charges": "+2/0", "above_valence_band_eV": 0.52, "below_conduction_band_eV": 1.05}, {"charges": "0/-2", "above_valence_band_eV": 1.09, "below_conduction_band_eV": 0.48}]}}}, "formation_energy_from_the_elements_in_mid_gap": {"about": "The guest comes from its element at 0 K, and any atom that it replaces returns to its own, so no compound limits their chemical potentials. The Fermi level is in the middle of HSE06's gap, and each method has its own lowest charge there. The elements have r²SCAN's structures and magnetic orders in each method, but for weak moments and moves worth under 0.05 eV, and any change that r²SCAN found in a larger supercell is added in each. Unless it's noted otherwise, the r²SCAN and rev-vdW-DF2 values are VASP's, shifted by our DFT code's difference from it on single points in r²SCAN. The HSE06 value comes from the same code and supercells as its levels, with no dispersion forces. The rev-vdW-DF2 value comes from single points in VASP on r²SCAN's structures and spins, at each charge within 0.5 eV of the lowest in r²SCAN. HSE06's and rev-vdW-DF2's formation energies haven't been checked against measurements.", "r²SCAN": {"program": "VASP, shifted towards our DFT code", "charge": 0, "energy_eV": 3.35}, "HSE06": {"program": "our DFT code", "charge": 0, "energy_eV": 3.38, "by_charge_with_fermi_level_at_valence_band_top_eV": {"+2": 2.24, "0": 3.38, "−2": 5.55}}, "rev-vdW-DF2": {"program": "VASP, shifted towards our DFT code", "charge": 0, "energy_eV": 2.79}, "agreement": {"on_the_sign": "they agree", "spread_eV": 0.59, "spread_as_percent_of_the_mean_size": 19}}, "explaining_quantities": {"about": "These are for the first supercell, and the charges that came out stable, except those whose energy is only an estimate. Each functional relaxes from the last one's structure, and stops once it's predicted to gain under 8 meV more (16 in r²SCAN, after its first step), so distances may be a few hundredths of an Å off its own minimum, or still the last one's. One k-point can split bonds that should be equal, by as much as 6% for a soft centre in a narrow gap, and so a splitting of that size doesn't show a real distortion. A guest's move off its site may be false too. Orbitals are Kohn–Sham ones at the supercell's one k-point, which misses the band edges, and count from that functional's own valence-band top with no correction for the cell's charge, so they aren't transition levels. The nearest atoms needn't all be bonded.", "host_band_edges_on_r²SCAN's_structure_with_the_mean_potentials_aligned": {"r²SCAN": {"valence_band_top_eV": 0.0, "conduction_band_bottom_eV": 0.93}, "HSE06": {"valence_band_top_eV": -0.17, "conduction_band_bottom_eV": 1.19}}, "host_static_permittivity_in_r²SCAN_principal_values": [13.6, 13.6, 13.6], "r²SCAN": {"moments_and_shares": "within VASP's atomic spheres", "nearest_atoms_of_the_replaced_atom_Å": {"Ga": [2.45, 2.45, 2.45, 2.45]}, "by_charge": {"+2": {"nearest_atoms_Å": {"Ga": [1.58, 3.13, 3.26], "As": [3.33]}, "guest_off_its_site_Å": 0.79, "largest_move_of_a_host_atom_Å": 0.47, "the_cell's_moment_μB": 0, "highest_filled_orbital": {"eV": -0.3, "percent_on_the_guest": 0}, "lowest_empty_orbital": {"eV": 1.22, "percent_on_the_guest": 3}}, "0": {"nearest_atoms_Å": {"Ga": [1.58, 2.89, 3.15]}, "guest_off_its_site_Å": 0.93, "largest_move_of_a_host_atom_Å": 0.58, "the_cell's_moment_μB": 0, "highest_filled_orbital": {"eV": -0.19, "percent_on_the_guest": 1}, "lowest_empty_orbital": {"eV": 1.18, "percent_on_the_guest": 0}}, "-2": {"nearest_atoms_Å": {"Ga": [1.61, 2.1, 3.0]}, "guest_off_its_site_Å": 1.15, "largest_move_of_a_host_atom_Å": 0.97, "the_cell's_moment_μB": 0, "highest_filled_orbital": {"eV": 0.27, "percent_on_the_guest": 0}, "lowest_empty_orbital": {"eV": 1.47, "percent_on_the_guest": 0}}}}, "HSE06": {"moments_and_shares": "Hirshfeld's and Voronoi's, in our DFT code", "nearest_atoms_of_the_replaced_atom_Å": {"Ga": [2.45, 2.45, 2.45, 2.45]}, "by_charge": {"+2": {"nearest_atoms_Å": {"Ga": [1.62, 3.12, 3.24, 3.3]}, "guest_off_its_site_Å": 0.74, "largest_move_of_a_host_atom_Å": 0.48, "the_cell's_moment_μB": 0, "highest_filled_orbital": {"eV": -0.37, "percent_on_the_guest": 0}, "lowest_empty_orbital": {"eV": 1.68, "percent_on_the_guest": 9}}, "0": {"nearest_atoms_Å": {"Ga": [1.55, 2.86, 3.14]}, "guest_off_its_site_Å": 0.94, "largest_move_of_a_host_atom_Å": 0.59, "the_cell's_moment_μB": 0, "highest_filled_orbital": {"eV": -0.23, "percent_on_the_guest": 5}, "lowest_empty_orbital": {"eV": 1.56, "percent_on_the_guest": 6}}, "-2": {"nearest_atoms_Å": {"Ga": [1.6, 2.15, 2.96]}, "guest_off_its_site_Å": 1.12, "largest_move_of_a_host_atom_Å": 0.99, "the_cell's_moment_μB": 0, "highest_filled_orbital": {"eV": 0.29, "percent_on_the_guest": 5}, "lowest_empty_orbital": {"eV": 1.86, "percent_on_the_guest": 4}}}}, "DD-RSH-CAM": {"moments_and_shares": "Hirshfeld's and Voronoi's, in our DFT code", "nearest_atoms_of_the_replaced_atom_Å": {"Ga": [2.45, 2.45, 2.45, 2.45]}, "by_charge": {"+2": {"nearest_atoms_Å": {"Ga": [1.64, 3.05, 3.19, 3.25]}, "guest_off_its_site_Å": 0.69, "largest_move_of_a_host_atom_Å": 0.45, "the_cell's_moment_μB": 0, "highest_filled_orbital": {"percent_on_the_guest": 0}, "lowest_empty_orbital": {"eV": 1.65, "percent_on_the_guest": 10}}, "0": {"nearest_atoms_Å": {"Ga": [1.59, 2.79, 3.06]}, "guest_off_its_site_Å": 0.92, "largest_move_of_a_host_atom_Å": 0.61, "the_cell's_moment_μB": 0, "highest_filled_orbital": {"eV": -0.22, "percent_on_the_guest": 4}, "lowest_empty_orbital": {"eV": 1.6, "percent_on_the_guest": 6}}, "-2": {"nearest_atoms_Å": {"Ga": [1.62, 2.1, 2.92]}, "guest_off_its_site_Å": 1.1, "largest_move_of_a_host_atom_Å": 0.99, "the_cell's_moment_μB": 0, "highest_filled_orbital": {"eV": 0.3, "percent_on_the_guest": 5}, "lowest_empty_orbital": {"eV": 1.91, "percent_on_the_guest": 4}}}}}, "structure": {"host": {"relaxed_in": "r²SCAN", "relaxed_by": "our DFT code", "cell": {"a": 5.668}, "sites": [["Ga", "4a", 0, 0, 0], ["As", "4c", 0.25, 0.25, 0.25]], "starting_structure": "a measured one from the Crystallography Open Database"}, "defect_in_r²SCAN": {"supercell_vectors_Å": [[-8.502, 0.0, 8.502], [0.0, 8.502, 8.502], [-8.502, 8.502, 0.0]], "the_16_nearest_atoms_from_the_guest_by_charge_Å": {"+2": [["Ga", 0.95, 0.87, -0.92], ["Ga", -2.03, 1.15, 2.08], ["Ga", -2.07, -2.18, -1.24], ["As", -0.38, 2.31, -2.37], ["Ga", 1.31, -2.2, 2.14], ["As", 2.42, 2.29, 0.44], ["As", 2.41, -0.51, -2.36], ["As", -3.24, 2.34, 0.39], ["As", -0.34, 2.33, 3.3], ["As", -3.24, -0.45, -2.41], ["As", 2.47, -0.46, 3.3], ["As", -0.35, -3.37, -2.41], ["As", 2.47, -3.37, 0.4], ["Ga", -1.78, 3.77, -1.0], ["Ga", 1.05, 3.76, 1.84], ["Ga", -1.78, 0.93, -3.83]], "0": [["Ga", 0.94, -0.88, 0.91], ["Ga", -1.59, -0.41, -1.86], ["Ga", 0.75, 1.87, -2.08], ["Ga", -2.11, 2.13, 0.98], ["As", -0.48, -2.32, 2.3], ["As", 2.34, -2.29, -0.55], ["As", 2.37, 0.51, 2.3], ["As", -3.2, -2.14, -0.63], ["As", 2.25, 3.29, -0.63], ["As", -0.49, -2.19, -3.36], ["As", -3.35, 0.5, 2.28], ["As", -0.48, 3.37, 2.28], ["As", 2.31, 0.51, -3.42], ["Ga", -1.93, -3.65, 0.83], ["Ga", -1.89, -0.89, 3.7], ["Ga", 0.94, 1.93, 3.69]], "-2": [["Ga", -1.09, -0.47, -1.09], ["Ga", 1.29, 0.0, 1.66], ["Ga", -0.33, 2.2, 1.31], ["Ga", 1.32, 2.56, -0.85], ["As", -2.6, -1.84, 0.31], ["As", 0.26, -1.88, -2.59], ["As", 2.97, -1.65, 0.41], ["As", 0.25, -1.75, 3.16], ["As", -2.48, 1.04, -2.43], ["Ga", 1.72, -3.16, -1.06], ["Ga", -1.16, -3.19, 1.78], ["As", 2.95, 1.15, -2.39], ["As", -2.39, 1.12, 3.01], ["Ga", 1.69, -0.35, -3.88], ["Ga", -3.9, -0.34, 1.76], ["As", -2.38, 3.82, 0.46]]}}}, "notes": {"on all the methods": ["Charges from +2 to −4 were calculated, in a supercell of 54 atoms whose images lie 12.0 Å apart. There, at one mean-value k-point, away from Γ, VASP relaxed 108 defect structures with PBEsol, and then, with r²SCAN, the best at each charge that the defect held. A relaxation stops, often at its first step in the second functional, once it is predicted to gain under 4 meV more in the first or 8 meV in the second (16 after its first step), and that gain is counted. One that runs out of steps may have up to 50 meV left. The size correction (after Kumagai and Oba) uses a static permittivity of 13.6. Of the structures in PBEsol, 64 began from random distortions, at charges of +2, +1, 0, −1, −2 and −3, and one of these came to no usable end. Where PBEsol left other forms near the best there, the lowest few were relaxed in r²SCAN too. Last, 17 in PBEsol began from the best structure of a nearby charge. That stage, with its finds carried to nearby charges, lowered the first supercell's own state by 0.12 eV at +2. Since the first supercell's size can decide between close structures, five more of them, at charges of +1, 0 and −2, were relaxed in r²SCAN in a larger one too. No clearly lower state came of that.", "Only the nearest neighbours are listed, so longer bonds may be left out.", "Every value leaves out spin–orbit coupling, which in r²SCAN narrows the host's gap by 0.11 eV (11%).", "The host was relaxed with its symmetry kept. On a coarser k-mesh that both codes took, VASP's gap with the supercell's PAW files differs from our DFT code's in HSE06 by −0.016 eV (−1.2%), and in DD-RSH-CAM by −0.075 eV (−4.7%). The conduction-band bottom is set by our DFT code's gap, so depths below it from VASP's cells would change by as much against VASP's own.", "DD-RSH-CAM's share of exact exchange comes from the electronic permittivity in r²SCAN, and wasn't made self-consistent. Fitted to the screening in the random-phase approximation on r²SCAN's bands, its inverse range is 1.20 Å⁻¹.", "The search can still miss a lower structure. In 91 settled defects of a random sample, twelve further random starting structures at each charge that they held lowered the least energy at some Fermi level by over 0.1 eV in 11, in r²SCAN's first supercell. The median of those falls was 0.4 eV (17% of the gap), and the largest 1.9 eV. Counting unstable charges too, 27 of 424 states fell by over 0.1 eV. This record's values include no such further random structures.", "At a charge of +2, the stage with random starts replaced the search's earlier state, for a gain of under 0.5 eV. That earlier state didn't go on to any larger supercell or hybrid, where it could be the lower. ", "To scale any error here, 0.1 eV is 7.4% of this crystal's gap in HSE06. The tests and other runs of ours that the methods' notes cite mostly used earlier builds of the programs."], "on r²SCAN": ["Aligned by the mean electrostatic potential, HSE06's valence-band top lies 0.17 eV below r²SCAN's, and its conduction-band bottom 0.25 eV above r²SCAN's, whose gap is 0.93 eV with the supercell's settings. Unless it is said below, a deep level stays put while those edges move, so its depth changes by that edge's shift.", "With r²SCAN, VASP also relaxed the states that are stable or nearly so in a larger supercell, of 128 atoms whose images lie 16.0 Å apart, and corrected them likewise. That changed their energies by +0.03 eV at +2, +0.26 eV at +1, +0.31 eV at 0, +0.31 eV at −1 and +0.15 eV at −2. In that cell they and the perfect crystal were last relaxed with four k-points in place of one, which by itself changed their energies by up to 0.19 eV. The results include those changes, while the structures and the relaxation that follows a capture are the first cell's. Any other charge takes the change of the nearest one that was repeated. Counting from the valence-band top, the first cell alone gave (+2/0) at 0.35 eV; (0/−2) at 1.11 eV. A still larger cell might move (+2/0) and the formation energy by up to as much again, either way.", "The level (+2/0) takes more than one electron at once (negative U), and there the charge +1 lies 0.17 eV higher. The level (0/−2) takes more than one electron at once, but there the charge −1 lies 0.10 eV higher, so near that a negative U isn't shown.", "At a charge of +2, it has 1 Ga at 1.58 Å, where As had 4 Ga at 2.45 Å (of which 3 Ga are now 3.13 to 3.33 Å away), and lies 0.8 Å off the site.", "At a charge of +2 the defect can capture an electron from the conduction-band bottom, which frees 0.70 eV. The atoms then move, by 7.2 amu^½ Å in mass-weighted distance, and give 0.30 eV to phonons, so the emission peaks at 0.39 eV. By the forces that set off that motion, the phonons' mean energy is 21 meV. That makes the band 0.19 eV wide at half its height in the cold, and 0.30 eV at 300 K. The two states' parabolas cross 0.13 eV up, which is the classical barrier to capture without light. Any error in HSE06's gap passes into these energies. The two charges' structures weren't found in matching places and orientations, and copies that are alike in the crystal can differ in energy in this supercell at its one k-point. So the final state was relaxed again from its copy nearest the initial structure, and ended 0.33 eV higher. The forces lead towards that copy, so the relaxation and distance above are to it. This capture is at the level (+2/+1), 0.66 eV above the valence-band top and 0.70 eV below the conduction-band bottom. That isn't among the levels above, since the state at a charge of +1 misses being stable by 0.17 eV where it comes nearest. In that state, with one unpaired electron and 47% of the atoms' spin on two Ga, it has 2 Ga at 1.85 to 1.89 Å, where As had 4 Ga at 2.45 Å (of which 2 Ga are now 3.45 Å away), and lies 0.9 Å off the site. Stiff modes rule the phonons' mean energy, and far softer ones the atoms' motion, so that Huang–Rhys factor can't be trusted. In our tests of an earlier version of this method in GaN, emission peaks were 0.15 to 0.9 eV too low, or 4 to 26% of its gap.", "H₂ is taken as no richer than at 1000 K and 1 bar, and all else is at 0 K.", "The size correction reaches 2.4 eV in the first supercell, so the energy at a charge of −4 is less sure.", "The chemical potentials rest on energies at 0 K in r²SCAN, by our DFT code, of the elements, the host and any competing phases, each relaxed within its symmetry and searched for lower magnetic states in small cells. Those phases were picked from lists of known and predicted crystals by earlier calculations and learned potentials' estimates, so one may have been missed. Unmeasured cells that seem to be only the host with a little of the guest weren't counted."], "on HSE06": ["Our DFT code then relaxed the perfect cell and seven of the defect's structures in HSE06, on the same lattice. The perfect cell's atoms hardly moved. The valence-band top is the perfect cell's highest level, moved by HSE06's step from its k-point to the true top, and the gap of 1.4 eV is HSE06's by our DFT code.", "At each structure's end our DFT code searched for a lower electronic state, with the net spin free. The atoms were held in that search, so it can miss a state that is lower only once they have moved. For the states that count it found none more than 0.03 eV lower.", "With r²SCAN, VASP also relaxed the states that are stable or nearly so in a larger supercell, of 128 atoms whose images lie 16.0 Å apart, and corrected them likewise. That changed their energies by +0.03 eV at +2, +0.26 eV at +1, +0.31 eV at 0, +0.31 eV at −1 and +0.15 eV at −2. In that cell they and the perfect crystal were last relaxed with four k-points in place of one, which by itself changed their energies by up to 0.19 eV. HSE06 wasn't run in that cell, and its energies at those charges are given the same changes. A still larger cell might move a level by up to as much again, either way. Any other charge takes the change of the nearest one that was repeated.", "As the Fermi level rises through the gap, the defect's charge goes from +2 to 0, then −2. (+2/0) lies 0.57 eV above the valence-band top and 0.78 eV below the conduction-band bottom. It takes more than one electron at once (negative U), and there the charge +1 lies 0.24 eV higher. (0/−2) lies 1.08 eV above the valence-band top and 0.27 eV below the conduction-band bottom. It takes more than one electron at once (negative U), and there the charge −1 lies 0.14 eV higher.", "Counting from the valence-band top, the study from r²SCAN's energies, in the same gap, has (+2/0) at 0.49 eV; (0/−2) at 1.03 eV.", "At a charge of +2, it has 1 Ga at 1.62 Å, where As had 4 Ga at 2.45 Å (of which 3 Ga are now 3.12 to 3.30 Å away), and lies 0.7 Å off the site. At a charge of 0, it has 2 Ga at 1.55 to 2.50 Å, where As had 4 Ga at 2.45 Å (of which 2 Ga are now 2.86 to 3.14 Å away), and lies 0.9 Å off the site.", "The defect's own relaxation in HSE06 gained 0.01 eV at +2, 0.01 eV at +1, 0.01 eV at 0, 0.02 eV at −1, 0.01 eV at −2, 0.01 eV at −3 and 0.01 eV at −4.", "The following capture's numbers are only for information, and aren't settled, since one of its two states isn't counted as stable. At a charge of +1 the defect can capture a hole from the valence-band top, which frees 0.82 eV. The atoms then move, by 6.8 amu^½ Å in mass-weighted distance, and give 0.65 eV to phonons, so the emission peaks at 0.16 eV. Of that relaxation, 0.07 eV is the correction for the cell's size, mostly for the ions' polarisation beyond it. The motion and its forces are only those within the cell. Any error in HSE06's gap passes into these energies. So this capture's relaxation probably includes a step from one well to another, which one pair of parabolas doesn't describe, and no phonon energy, Huang–Rhys factor, barrier or width is given. This capture is at the level (+2/+1), 0.82 eV above the valence-band top and 0.54 eV below the conduction-band bottom. That isn't among the levels above, since the state at a charge of +1 misses being stable by 0.24 eV where it comes nearest. In that state, with one unpaired electron and 37% of the atoms' spin on two Ga, it has 2 Ga at 1.81 to 1.88 Å, where As had 4 Ga at 2.45 Å (of which 2 Ga are now 3.42 Å away), and lies 0.9 Å off the site.", "That near the conduction-band bottom, and at so high a charge, (0/−2) may not lie in the gap at all, given the error of the correction for the cell's size."], "on DD-RSH-CAM": ["Our DFT code then relaxed the perfect cell and seven of the defect's structures in DD-RSH-CAM, on the same lattice. The perfect cell's atoms hardly moved. The valence-band top is the perfect cell's highest level, moved by DD-RSH-CAM's step from its k-point to the true top, and the gap of 1.6 eV is DD-RSH-CAM's by our DFT code. DD-RSH-CAM's share of exact exchange falls from 100% at short range to 9% at long range, which is the inverse of the crystal's electronic permittivity, and is half way between at 0.4 Å.", "At each structure's end our DFT code searched for a lower electronic state, with the net spin free. The atoms were held in that search, so it can miss a state that is lower only once they have moved. For the states that count it found none more than 0.03 eV lower.", "With r²SCAN, VASP also relaxed the states that are stable or nearly so in a larger supercell, of 128 atoms whose images lie 16.0 Å apart, and corrected them likewise. That changed their energies by +0.03 eV at +2, +0.26 eV at +1, +0.31 eV at 0, +0.31 eV at −1 and +0.15 eV at −2. In that cell they and the perfect crystal were last relaxed with four k-points in place of one, which by itself changed their energies by up to 0.19 eV. DD-RSH-CAM wasn't run in that cell, and its energies at those charges are given the same changes. A still larger cell might move a level by up to as much again, either way. Any other charge takes the change of the nearest one that was repeated.", "As the Fermi level rises through the gap, the defect's charge goes from +2 to 0, then −2. (+2/0) lies 0.52 eV above the valence-band top and 1.05 eV below the conduction-band bottom. It takes more than one electron at once (negative U), and there the charge +1 lies 0.23 eV higher. (0/−2) lies 1.09 eV above the valence-band top and 0.48 eV below the conduction-band bottom. It takes more than one electron at once, but there the charge −1 lies 0.10 eV higher, so near that a negative U isn't shown.", "Counting from the valence-band top, the study from r²SCAN's energies, in HSE06's gap of 1.4 eV, has (+2/0) at 0.49 eV; (0/−2) at 1.03 eV. That puts (+2/0) 0.87 eV and (0/−2) 0.33 eV below HSE06's conduction-band bottom.", "At a charge of +2, it has 1 Ga at 1.64 Å, where As had 4 Ga at 2.45 Å (of which 3 Ga are now 3.05 to 3.25 Å away), and lies 0.7 Å off the site. At a charge of 0, it has 2 Ga at 1.59 to 2.50 Å, where As had 4 Ga at 2.45 Å (of which 2 Ga are now 2.79 to 3.06 Å away), and lies 0.9 Å off the site. At a charge of −2, it has 3 Ga at 1.62 to 2.50 Å, where As had 4 Ga at 2.45 Å (of which 1 Ga is now 2.92 Å away), and lies 1.1 Å off the site, and one Ga atom has moved 1.0 Å towards the defect's site.", "At a charge of −4 it can rearrange, but the best such structure that was found misses being stable by 0.60 eV where it comes nearest: it has 3 Ga at 1.61 to 2.23 Å, where As had 4 Ga at 2.45 Å (of which 1 Ga is now 2.71 Å away), and lies 1.1 Å off the site, and 3 Ga atoms have moved 0.7 to 0.8 Å towards the defect's site.", "The defect's own relaxation in DD-RSH-CAM gained 0.02 eV at +2, 0.02 eV at +1, 0.03 eV at 0, 0.03 eV at −1, 0.01 eV at −2, 0.01 eV at −3 and 0.02 eV at −4.", "The following capture's numbers are only for information, and aren't settled, since one of its two states isn't counted as stable. At a charge of +2 the defect can capture an electron from the conduction-band bottom, which frees 0.82 eV. The atoms then move, by 7.4 amu^½ Å in mass-weighted distance, and give 0.35 eV to phonons, so the emission peaks at 0.48 eV. By the forces that set off that motion, the phonons' mean energy is 35 meV, and so the Huang–Rhys factor is 9.9. That makes the band 0.26 eV wide at half its height in the cold, and 0.34 eV at 300 K. The two states' parabolas cross 0.16 eV up, which is the classical barrier to capture without light. Any error in DD-RSH-CAM's gap passes into these energies. The two charges' structures weren't found in matching places and orientations, and copies that are alike in the crystal can differ in energy in this supercell at its one k-point. So the final state was relaxed again from its copy nearest the initial structure, and ended 0.32 eV higher. The forces lead towards that copy, so the relaxation and distance above are to it. This capture is at the level (+2/+1), 0.75 eV above the valence-band top and 0.82 eV below the conduction-band bottom. That isn't among the levels above, since the state at a charge of +1 misses being stable by 0.23 eV where it comes nearest. In that state, with one unpaired electron and 51% of the atoms' spin on four Ga, it has 2 Ga at 1.83 to 1.90 Å, where As had 4 Ga at 2.45 Å (of which 2 Ga are now 3.36 Å away), and lies 0.8 Å off the site."]}, "run_times": ["HSE06 single point, with a search for lower states, in our DFT code (54 atoms): 340 s on 8 vCPUs (AMD EPYC).", "HSE06 relaxation, with a search for lower states, in our DFT code, 2 runs (54 atoms): 143 to 940 s each on 8 vCPUs (AMD EPYC, Intel Xeon).", "HSE06 band edges of the host in our DFT code (2 atoms): 9 s on 16 vCPUs (AMD EPYC).", "HSE06 relaxation, with a search for lower states, in our DFT code, 7 runs (54 atoms): 15 to 23 s each on one H200.", "DD-RSH-CAM single point, with a search for lower states, in our DFT code (54 atoms): 361 s on 8 vCPUs (AMD EPYC).", "DD-RSH-CAM relaxation, with a search for lower states, in our DFT code, 2 runs (54 atoms): 197 to 1,556 s each on 8 vCPUs (AMD EPYC).", "DD-RSH-CAM band edges of the host in our DFT code (2 atoms): 8 s on 16 vCPUs (AMD EPYC).", "DD-RSH-CAM relaxation, with a search for lower states, in our DFT code, 7 runs (54 atoms): 21 to 38 s each on one H200.", "HSE06 single point, with a search for lower states, in our DFT code (54 atoms): 11 s on one H200.", "DD-RSH-CAM single point, with a search for lower states, in our DFT code (54 atoms): 30 s on one H200.", "HSE06 single point of a reference in our DFT code, 2 runs (2 atoms): 5 to 65 s each on 8 vCPUs (AMD EPYC).", "r²SCAN single point, with a search for lower states, in our DFT code, 4 runs (54 atoms): 45 to 160 s each on 8 vCPUs (AMD EPYC, Intel Xeon).", "r²SCAN single point of a reference in our DFT code, 2 runs (2 atoms): 4 to 7 s each on 8 vCPUs (AMD EPYC).", "G₀W₀ of the host in our DFT code (2 atoms): 21 s on 16 vCPUs (Intel Xeon).", "G₀W₀ of a doped supercell in our DFT code, 2 runs (54 atoms): 102 to 197 s each on 16 vCPUs (AMD EPYC, Intel Xeon)."]}